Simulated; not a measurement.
{"formula": "K2SO4", "space_group": "Pnma", "property": "the optical frequencies, with the atoms that move in each", "method": {"name": "lattice dynamics at Γ, starting from the crystal as relaxed in vdW-DF3-opt2", "program": "VASP 6.6.1", "run_in": "vdW-DF3-opt2", "as_run": ["VASP calculated the vibrations at Γ from displacements in vdW-DF3-opt2, for the relaxed crystal."], "in_general": "The harmonic frequencies at the zone centre of the primitive cell are calculated in the ground state's own method and magnetic order, for a metal or an insulator. They leave out the longitudinal shift, anharmonicity and the rest of the zone, so they can't show that a crystal is stable. Against 15 or more crystals' measurements, r²SCAN's and HSE06's highest frequency was typically 2 or 3% off, more if soft. Our DFT code gives the force constants, or VASP the forces on displaced atoms, from which our own scripts take them. The scripts impose the crystal's symmetry and the acoustic sum rule, and find the modes."}, "notes": ["VASP calculated the vibrations at Γ from displacements in vdW-DF3-opt2, for the relaxed crystal."], "structure": {"cell": {"a": 7.418, "b": 5.711, "c": 9.993}, "sites": [["K", "4c", 0.0124, 0.25, 0.2012], ["K", "4c", 0.3302, 0.25, 0.91], ["S", "4c", 0.2671, 0.25, 0.5795], ["O", "4c", 0.2009, 0.25, 0.4376], ["O", "4c", 0.4677, 0.25, 0.5838], ["O", "8d", 0.196, 0.0361, 0.6483]], "relaxed_in": "vdW-DF3-opt2", "starting_structure": "a measured one from the Crystallography Open Database"}, "values": {"lowest_optical_vibration_at_Γ_in_cm⁻¹": 46, "highest_vibration_at_Γ_without_the_longitudinal_shift_in_cm⁻¹": 1119}, "notes_on_the_results": {"notes": ["Optical vibrations at Γ in cm⁻¹, each with the element that has the largest share of its kinetic energy: 46 (66% O), 48 (56% O), 70 (41% K), 73 (54% O), 78 (50% O), 84 (88% O), 88 (82% O), 88 (49% O), 90 (50% O), 94 (40% K), 102 (87% O), 104 (51% O), 105 (73% K), 105 (82% K), 107 (89% O), 110 (53% K), 111 (66% K), 115 (97% K), 115 (50% K), 117 (72% O), 117 (52% K), 125 (54% O), 126 (48% K), 128 (48% K), 129 (64% K), 131 (52% K), 135 (48% O), 138 (85% K), 138 (82% K), 141 (86% O), 145 (60% K), 149 (59% K), 150 (51% O), 151 (47% O), 153 (44% K), 154 (49% K), 159 (43% K), 165 (68% K), 165 (64% K), 166 (75% K), 174 (79% K), 176 (59% K), 183 (57% K), 190 (86% K), 192 (77% K), 421 (100% O), 423 (100% O), 424 (100% O), 425 (100% O), 427 (100% O), 430 (100% O), 430 (100% O), 431 (100% O), 575 (76% O), 577 (78% O), 579 (76% O), 580 (76% O), 580 (79% O), 581 (77% O), 582 (77% O), 584 (78% O), 586 (80% O), 587 (77% O), 591 (79% O), 597 (81% O), 932 (100% O), 934 (100% O), 934 (100% O), 935 (100% O), 1044 (55% O), 1057 (55% O), 1057 (55% O), 1059 (55% O), 1059 (55% O), 1062 (55% O), 1062 (55% O), 1076 (56% O), 1097 (56% O), 1098 (54% O), 1119 (54% O), 1119 (55% O). In a polar crystal these are the transverse frequencies.", "Each element's frequency in cm⁻¹, if one of its atoms moved in every primitive cell, all in step, with the other atoms held, as a root mean square over sites and directions: K 136, S 775 and O 578. The root mean square of all the frequencies at Γ, with the three acoustic ones as zero, is 531 cm⁻¹."]}, "run_times": {"this_calculation": ["VASP, vdW-DF3-opt2 forces in one displaced cell for Γ phonons, 26 runs (28 atoms, 24 k-points): 2.2 to 5.2 min each on 16 vCPUs, summing to 95 min."]}}